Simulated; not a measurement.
{"formula": "TiNiSn", "space_group": "F-43m", "property": "the elastic constants, and the bulk, shear and Young's moduli", "method": {"name": "small strains, starting from the crystal as relaxed in PBE", "program": "our DFT code", "run_in": "PBE", "as_run": ["Our DFT code strained the relaxed crystal, in PBE."], "in_general": "The cell is strained slightly along each independent direction, its atoms are relaxed, and the elastic constants are read from the stresses, in the ground state's own method and magnetic order. The moduli are Hill's means for a dense polycrystal at 0 K. They say how a perfect crystal gives at first, and nothing of when it yields or breaks. Our DFT code, VASP or ABINIT gives the forces and stresses, and our own scripts fit the constants to them. Outside our DFT code they also relax the atoms, and they correct VASP's stress for its cutoff."}, "notes": ["Our DFT code strained the relaxed crystal, in PBE."], "values": {"bulk_modulus_in_GPa": 125, "shear_modulus_in_GPa": 68, "Young's_modulus_in_GPa": 173}, "structure": {"cell": {"a": 5.95}, "sites": [["Ti", "4a", 0, 0, 0], ["Ni", "4c", 0.25, 0.25, 0.25], ["Sn", "4b", 0.5, 0.5, 0.5]], "relaxed_in": "PBE", "starting_structure": "a calculated one from the Materials Project"}, "notes_on_the_results": {"notes": ["Elastic constants in GPa (atoms relaxed under strains of about 1%): C₁₁ = 220, C₁₂ = 76.9, C₄₄ = 65.6.", "A polycrystal, by Hill's mean: bulk modulus 125 GPa, shear modulus 68.0 GPa, Young's modulus 173 GPa, Poisson's ratio 0.27."]}, "run_times": {"this_calculation": ["Our DFT code, PBE relaxation in a fixed cell for the elastic constants, 2 runs (3 atoms, 18×18×18 k-mesh, 5 steps): 86 to 88 s each on 16 vCPUs (Intel Xeon)."]}}